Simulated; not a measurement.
{"formula": "LiV3O6", "space_group": "P1", "property": "effective masses", "method": {"name": "r²SCAN+U without spin–orbit coupling or phonons, as the bare bands' conductivity masses, averaged over each edge's carriers at 300 K", "program": "The DFT code and BoltzTraP2 26.3.1"}, "notes": ["A carrier's mass is the harmonic mean over directions.", "The distance to the next band is the least at one k-point, among the states within 0.1 eV of the edge.", "The moments are held in their order, which a real crystal may have lost at 300 K. Another order, even of nearly the same energy, can halve or double a heavy mass.", "These masses can depend strongly on the U, and with the same U two codes differed by a quarter in one of our tests. Real carriers in such a crystal may hop as small polarons, which are left out.", "The remaining notes are on the crystal's structure and ground state.", "The crystal lies 32 meV per atom above another structure of this formula, one built by analogy with a form of LiMn₃O₆, in space group Cm.", "In our tests on oxides, the gap in r²SCAN with a U missed measured ones by 0.5 eV on average, and was about as often too wide as too narrow.", "r²SCAN+U can choose the wrong magnetic order, or give one to a crystal that really has none."], "caution": "Some of these results are doubtful; see the notes after them.", "values": {"electron_mass_mₑ": 7.7, "electron_masses_by_direction_mₑ": {"at 19° from the normal to the bc plane": 5.5, "at 14° from c": 6.2, "at 18° from the normal to the ac plane": 20}, "electron_density_of_states_mass_mₑ": 11, "effective_density_of_conduction_states_at_300_K_per_cm3": 8.9e+20, "distance_to_the_next_conduction_band_of_its_spin_eV": 0.01, "hole_mass_mₑ": 8.3, "hole_masses_by_direction_mₑ": {"at 11° from [1−11]": 4.0, "at 14° from [110]": 13, "at 10° from [1−1−1]": 30}, "hole_density_of_states_mass_mₑ": 9.2, "effective_density_of_valence_states_at_300_K_per_cm3": 7e+20, "distance_to_the_next_valence_band_of_its_spin_eV": 0.08}, "structure": {"cell": {"a": 4.887, "b": 4.988, "c": 5.343, "alpha": 62.95, "beta": 89.78, "gamma": 61.27}, "sites": [["Li", "1a", 0, 0, 0], ["V", "1a", 0.2112, 0.5558, 0.6401], ["V", "1a", 0.5051, 0.9909, 0.5343], ["V", "1a", 0.6968, 0.5792, 0.1404], ["O", "1a", 0.1119, 0.4325, 0.3571], ["O", "1a", 0.3364, 0.7432, 0.8326], ["O", "1a", 0.4158, 0.7605, 0.3537], ["O", "1a", 0.5799, 0.091, 0.8367], ["O", "1a", 0.7884, 0.0717, 0.3614], ["O", "1a", 0.9334, 0.4899, 0.8344]], "relaxed_in": "r²SCAN+U (U = 1 eV on V)", "starting_structure": "a calculated one from the Materials Project"}, "ground_state": {"method": "r²SCAN+U", "program": "dft", "energy_above_hull_meV_per_atom": 32, "magnetic_order": "antiferromagnetic", "kind_of_order_is_decided_in_this_method": false}, "notes_on_the_results": {"notes": ["The gap of these bands, 1.01 eV, is well under HSE06's, 2.29, but HSE06 can overstate the gaps of such compounds, so either may be the nearer.", "The magnetic cell is twice as large as the crystal's primitive cell. That folds the bands, so the next band can be the same one, brought from another wavevector."], "on_the_method": {"known_error": "We have no test on magnets or on bands as narrow as its electrons' and holes', whose masses depend strongly on the functional and the U, and whose real carriers often hop as small polarons."}}, "run_times": {"this_property": ["r²SCAN+U single point with band energies, 5 runs (20 atoms, 192 k-points, spin-polarised): from 29 s (bands at 1 k-point) to 93 s (bands at 283 k-points) on 16 vCPUs (Intel Xeon), summing to 5.8 min.", "BoltzTraP2, band interpolation and Boltzmann transport (20 atoms, 16 bands, 389 irreducible k-points): 6 s on 4 vCPUs (AMD EPYC).", "Together these used 93 vCPU-minutes."]}}